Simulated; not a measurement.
{"formula": "Y2Ni5Pt5", "space_group": "Pmmm", "property": "relaxed structure and formation energy", "method": {"name": "r²SCAN", "program": "our DFT code", "known_error": "On magnetic metals in our tests, it missed measured formation enthalpies by 0.08 eV per atom and volumes by 2% on average. Its competing phases and elements may have used any of our builds. Put on one zero, their energies agreed within 0.13 meV per atom in nine of ten, but about one magnetic run in fifty ended in another state."}, "notes": ["A learned potential took the relaxation's first steps, and DFT finished it. No distortion of lower symmetry was looked for, except any that an order of spins or orbitals brings, so the crystal may be unstable against one.", "The values with spin–orbit coupling rest on a further run, with no atom moved and the spins started along c. All the others leave it out. In our tests on six compounds, our DFT code and VASP differed by 0.01 eV per atom on average in the coupling's effect on the formation energy.", "The hull is built from a list of measured and predicted phases of these elements, in the same method. Most of those were relaxed by a learned potential and then loosely by DFT, which in a few left the potential's cell as it was.", "In our tests the cohesive energies of 22 transition metals missed by 0.4 eV per atom on average, and a compound carries its elements' errors in proportion.", "The states at the Fermi level are averaged over about 0.1 eV.", "A label such as Y1 counts that element's sites, in the structure's order.", "The formation energy is relative to hcp Y (ferromagnetic in r²SCAN, unlike the real metal; the moments lower that metal by about 40 meV per Y atom), ferromagnetic fcc Ni and fcc Pt.", "Our list of phases has no other structure of this formula, so none was compared.", "r²SCAN can give a metal moments that are too large, or that the real one lacks, and can choose the wrong order."], "values": {"formation_energy_eV_per_atom": -0.603, "energy_above_hull_meV_per_atom": 53, "cohesive_energy_eV_per_atom": 5.6, "band_gap_eV": 0.0, "states_at_fermi_level_per_eV_per_atom": 0.66, "unenhanced_sommerfeld_coefficient_mJ_per_K2_per_mol_of_atoms": 1.56, "density_g_per_cm3": 12.7, "volume_Å3_per_atom": 15.76, "magnetic_order": "ferromagnetic", "kind_of_order_is_decided_in_this_method": true, "net_moment_μB_per_formula_unit": 3.47, "formation_energy_with_spin_orbit_eV_per_atom": -0.589, "band_gap_with_spin_orbit_eV": 0.0, "states_at_fermi_level_with_spin_orbit_per_eV_per_atom": 0.69, "dimensions_of_bonding": 3, "is_polar": false, "nearest_neighbours_Å": {"Ni–Ni": 2.49, "Ni–Pt": 2.55, "Y–Pt": 2.86}, "neighbours": {"Y1": "10 Pt (4 at 2.97, 2 at 3.00 and 4 at 3.27 Å) and 8 Ni at 3.38 Å", "Y2": "6 Pt (2 at 2.86 and 4 at 2.90 Å) and 12 Ni at 3.27 Å", "Ni1": "4 Ni at 2.49 Å, 4 Pt at 2.58 Å and 4 Y at 3.27 Å [icosahedron]", "Ni2": "3 Ni (2 at 2.49 and 1 at 2.50 Å), 5 Pt (2 at 2.55, 2 at 2.56 and 1 at 2.63 Å) and 4 Y (2 at 3.27 and 2 at 3.38 Å) [icosahedron]", "Pt1": "4 Ni at 2.63 Å, 4 Pt at 2.66 Å and 4 Y at 3.27 Å [distorted icosahedron]", "Pt2": "6 Ni (4 at 2.55 and 2 at 2.58 Å), 3 Pt (2 at 2.85 and 1 at 2.96 Å) and 3 Y (2 at 2.90 and 1 at 3.00 Å)", "Pt3": "4 Ni at 2.56 Å, 5 Pt (2 at 2.66, 2 at 2.85 and 1 at 3.22 Å) and 3 Y (1 at 2.86 and 2 at 2.97 Å)"}, "lowest_mixture_of_other_formulas": [{"formula": "Ni", "share_of_atoms": 0.417}, {"formula": "YPt3", "space_group": "Pm-3m", "share_of_atoms": 0.333, "formation_energy_eV_per_atom": -1.057, "structure_is_from": "the Materials Project"}, {"formula": "YPt2", "space_group": "Cmcm", "share_of_atoms": 0.25, "formation_energy_eV_per_atom": -1.216, "structure_is_from": "our own calculations"}], "energy_above_that_mixture_meV_per_atom": 53}, "structure": {"cell": {"a": 4.233, "b": 4.99, "c": 8.954}, "sites": [["Y", "1a", 0, 0, 0], ["Y", "1g", 0, 0.5, 0.5], ["Ni", "1d", 0.5, 0, 0.5], ["Ni", "4v", 0.5, 0.2495, 0.2589], ["Pt", "1f", 0.5, 0.5, 0], ["Pt", "2q", 0, 0, 0.3347], ["Pt", "2r", 0, 0.5, 0.18]], "relaxed_in": "r²SCAN", "before_relaxation": {"source": "a calculated one from the Alexandria database", "space_group": "Pmmm", "cell": {"a": 4.26, "b": 5.049, "c": 9.012}, "sites": [["Y", "1a", 0, 0, 0], ["Y", "1g", 0, 0.5, 0.5], ["Ni", "1d", 0.5, 0, 0.5], ["Ni", "4v", 0.5, 0.2485, 0.2574], ["Pt", "1f", 0.5, 0.5, 0], ["Pt", "2q", 0, 0, 0.3351], ["Pt", "2r", 0, 0.5, 0.1794]]}}, "notes_on_the_results": {"notes": ["The YPt₂ in the mixture lies 45 meV per atom below a measured form, which is in space group Fd-3m (COD 2310882)."]}, "run_times": {"relaxation_and_ground_state": ["The learned potential PET-OMat, first guess at the structure, which DFT may not use (12 atoms): 11 s on 4 vCPUs (AMD EPYC).", "Our DFT code, r²SCAN single point, 2 runs (12 atoms): 14 s (252 k-points, light settings) and 15 s (48 k-points, spin-polarised) on 4 vCPUs (AMD EPYC).", "Our DFT code, r²SCAN single point, 24 runs (spin-polarised): from 11 s (12 atoms, 252 k-points, light settings) to 63 s (24 atoms, 224 k-points) on 16 vCPUs, summing to 11 min.", "Our DFT code, r²SCAN relaxation, 2 runs (spin-polarised, 5 steps): 23 s (12 atoms, 210 k-points) and 82 s (24 atoms, 224 k-points) on 16 vCPUs (AMD EPYC).", "Our DFT code, r²SCAN single point with band energies (12 atoms, 448 k-points, bands at 226 k-points, spin-polarised): 34 s on 16 vCPUs (AMD EPYC).", "Our DFT code, r²SCAN single point with density of states (12 atoms, 108 k-points, 864-point k-mesh for the density of states, spin-polarised): 54 s on 16 vCPUs (Intel Xeon).", "Our DFT code, r²SCAN+SOC single point with density of states (12 atoms, 108 k-points, 864-point k-mesh for the density of states): 67 s on 16 vCPUs (AMD EPYC).", "Together these used 4.2 vCPU-hours."]}}